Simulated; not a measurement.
{"formula": "TaCo2", "space_group": "I4_1/amd", "property": "relaxed structure and ground state", "method": {"name": "PBE0", "program": "dft", "in_general": "The crystal is relaxed with density functional theory in a plane-wave PAW code, using PBE0, a hybrid functional with a quarter of exact exchange, with spin. DFT starts from a learned potential's guess (PET-MAD or PET-OMat) where that lies near the starting structure, and from the starting structure too where the guess goes far. A few collinear magnetic orders are tried wherever a moment survives, and the relaxation keeps the starting symmetry unless such an order lowers it. All this is at 0 K, for perfectly ordered crystals, without zero-point energy, spin–orbit coupling, a Hubbard U or long-range dispersion forces. Here r²SCAN relaxes each crystal first and searches its magnetic orders. PBE0 then relaxes it again on a coarser k-mesh, and its energy is corrected to the usual mesh by the change that r²SCAN shows between the two. In HSE06, where we tested it, that leaves an error of about 2 meV per atom in an insulator, and up to 20 in a metal. Where both functionals give a crystal no moments and a gap of over 0.15 eV, and r²SCAN shows that the coarser mesh displaces its structure, that is corrected in the same way.", "caveats": ["In a magnetic alloy or element, PBE0 has several states of the d orbitals, and one of lower symmetry may lie below this one. In our tests in HSE06 one did in four of eight such metals, by 0.04 to 0.21 eV per atom. Opposed spins can themselves lower the symmetry and reach such a state, so the difference between the two orders may be off by as much.", "The hcp Co that was compared keeps the crystal's symmetry. In our tests in HSE06, a state of its d orbitals with lower symmetry lay up to 0.11 eV per atom below that, though still above fcc Co."]}, "notes": ["In a magnetic alloy or element, PBE0 has several states of the d orbitals, and one of lower symmetry may lie below this one. In our tests in HSE06 one did in four of eight such metals, by 0.04 to 0.21 eV per atom. Opposed spins can themselves lower the symmetry and reach such a state, so the difference between the two orders may be off by as much.", "PBE0 began from r²SCAN's result, and ran on a coarser k-mesh. Its energy is corrected to the usual mesh by the change that r²SCAN shows between the two, which in a metal leaves it uncertain by 5 to 20 meV per atom.", "The hcp Co that was compared keeps the crystal's symmetry. In our tests in HSE06, a state of its d orbitals with lower symmetry lay up to 0.11 eV per atom below that, though still above fcc Co."], "values": {"volume_Å3_per_atom": 13.6, "density_g_per_cm3": 12.16, "formation_energy_eV_per_atom": -0.033, "band_gap_eV": 0.0, "magnetic_order": "antiferromagnetic", "net_spin_moment_μB_per_formula_unit": 0.0, "largest_atomic_spin_moment_μB": 1.94}, "structure": {"origin_choice": 2, "cell": {"a": 4.664, "c": 7.503}, "sites": [["Ta", "4a", 0, 0.75, 0.125], ["Co", "8d", 0, 0, 0.5]], "relaxed_in": "PBE0", "starting_structure": "a measured one from the Crystallography Open Database", "before_relaxation": {"space_group": "Fd-3m", "origin_choice": 2, "cell": {"a": 6.71}, "sites": [["Ta", "8a", 0.125, 0.125, 0.125], ["Co", "16d", 0.5, 0.5, 0.5]]}}, "measured": ["Measured at an unlisted temperature, in space group Fd-3m: a = 6.710 Å (Dopovidi Akademii Nauk Ukrains'koi RSR, Seriya A: Fiziko-Tekhnichni ta Matematichni Nauki, page 852, 1971; COD 1525074). The relaxed volume is 8.1% larger. The relaxed crystal is less symmetric than the measured one: its cell's shape differs by strains of up to 8.6%."], "notes_on_the_results": {"notes": ["Relaxed TaCo₂: space group I4_1/amd, 6 atoms in the primitive cell, 13.60 Å³ per atom, 12.16 g/cm³", "The crystal began in space group Fd-3m with 6 atoms in the primitive cell, and lost some of that symmetry.", "Neighbours: Ta has 12 Co (8 at 2.77 and 4 at 3.05 Å) and 4 Ta at 2.99 Å. Co has 6 Co (2 at 2.33 and 4 at 2.50 Å) and 6 Ta (4 at 2.77 and 2 at 3.05 Å) [icosahedron].", "Formation energy: −0.033 eV per atom, from bcc Ta (space group Im-3m) and ferromagnetic fcc Co (space group Fm-3m; PBE0 puts this form 130 meV per atom lower than hcp Co).", "Magnetism: antiferromagnetic, with no net moment. Spins are parallel out to 2.33 Å, and opposed in all of the Co–Co pairs at 2.50 Å. The spins form alternating (001) layers, 1.9 Å apart. The moments within atomic spheres, whose radii are about 0.4 of each atom's shortest bond and so grow with it, are Co ±1.94 μB. r²SCAN searched the magnetic orders from six collinear starts, and its best with opposed spins was then relaxed in PBE0, as were parallel spins. In PBE0 it lies 88 meV per Co below them, give or take 30 on these k-meshes. In r²SCAN itself, the best order with opposed spins lies 35 meV per Co above parallel spins.", "r²SCAN had relaxed the crystal to 12.84 Å³ per atom.", "Band gap (PBE0): none, so it is a metal."]}, "run_times": {"this_calculation": ["r²SCAN single point, 14 runs: from 4 s (6 atoms, 6×6×6 k-mesh, spin-polarised) to 59 s (12 atoms, 216 k-points, spin-polarised, light settings) on 4 vCPUs, summing to 6.2 min.", "r²SCAN single point (12 atoms, 784 k-points, spin-polarised): 15 s on 16 vCPUs (AMD EPYC).", "r²SCAN relaxation (6 atoms, 8×8×8 k-mesh, spin-polarised, 6 steps): 23 s on 4 vCPUs (Intel Xeon).", "r²SCAN relaxation, 2 runs (spin-polarised, 7 steps): 13 s (6 atoms, 8×8×8 k-mesh) and 13 s (12 atoms, 256 k-points) on 16 vCPUs (AMD EPYC).", "PBE0 single point, 6 runs (6 atoms, 6×6×6 k-mesh, spin-polarised): 83 s to 8.3 min each on 16 vCPUs (AMD EPYC), summing to 19 min.", "PBE0 relaxation, 3 runs (6 atoms, 6×6×6 k-mesh, spin-polarised): from 3.6 min (4 steps) to 15 min (7 steps) on 16 vCPUs (AMD EPYC), summing to 23 min.", "Together these used 12 vCPU-hours."]}}